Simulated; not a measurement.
{"formula": "InP0.756As0.244", "space_group": "F-43m", "property": "random alloy", "of": {"alloy": "InP1-xAsx", "x": 0.244}, "method": {"name": "r²SCAN+rVV10 on a special quasirandom cell of 90 atoms, at 0 K and without the entropy of mixing; the gap is HSE06's without spin–orbit coupling, self-consistent on one k-point, plus what a dense mesh adds in the end members, and with degenerate band edges averaged", "program": "The DFT code, and icet 4.0 for the arrangement", "known_error": "In our tests on 14 alloys of tetrahedral semiconductors, the gap (with spin–orbit coupling, where that was calculated) was on average 0.2 eV narrower than the measured one (mostly at low temperature); outside the nitrides the bowing was on average 0.1 eV off, and usually too small; and six alloys' interaction parameters lay on average 0.03 eV from those fitted to phase diagrams, usually above."}, "notes": ["The distances are means over each shared site's 4 nearest atoms.", "Our list of phases has no other structure of this formula, so none was compared."], "structure": {"cell": {"a": 5.933}, "sites": [["In", "4a", 0, 0, 0], [{"P": 0.756, "As": 0.244}, "4c", 0.25, 0.25, 0.25]], "relaxed_in": "r²SCAN+rVV10", "starting_structure": "one between the relaxed InP and InAs, both begun in the structure of InP, which is a measured one from the Crystallography Open Database"}, "values": {"band_gap_eV": 1.16, "band_gap_with_spin_orbit_eV": 1.11, "gap_type": "direct", "valence_top_at": "Γ", "conduction_bottom_at": "Γ", "bowing_at_this_x_eV": 0.11, "end_members_gaps_in_this_structure_eV": {"InP": 1.42, "InAs": 0.43}, "mixing_energy_meV_per_atom": 2.9, "interaction_parameter_eV_per_shared_site": 0.031, "formation_energy_eV_per_atom": -0.352, "density_g_per_cm3": 4.98, "volume_Å3_per_atom": 26.1, "volume_above_vegards_law_percent": -0.1, "mean_nearest_neighbour_distances_Å": {"In–P": 2.55, "In–As": 2.62}}, "ground_state": {"method": "r²SCAN+rVV10", "program": "dft", "energy_above_hull_meV_per_atom": 3}, "notes_on_the_results": {"notes": ["The gap with spin–orbit coupling is HSE06's, less the 0.05 eV that the coupling takes from r²SCAN+rVV10's gap in this cell.", "The structure is the supercell's average, in InP's symmetry, and the atoms lie up to 0.10 Å from its sites. A learned potential took the relaxation's first steps, and DFT finished it.", "The formation energy is relative to fcc In, grey As and black P (measured enthalpies start from red P or else from white P, which lies higher)."]}, "run_times": {"this_property": ["r²SCAN+rVV10 single point, 8 runs (2 atoms): from 2 s (9×9×9 k-mesh) to 17 s (360 k-points) on 4 vCPUs, summing to 39 s.", "r²SCAN+rVV10 relaxation, 2 runs (2 atoms, 4 steps): 5 s (6×6×6 k-mesh) and 9 s (12×12×12 k-mesh) on 4 vCPUs.", "r²SCAN+rVV10 relaxation (90 atoms, 2×2×2 k-mesh, 4 steps): 14 min on 16 vCPUs (AMD EPYC).", "r²SCAN+rVV10 single point with band energies, 7 runs (2 atoms): from 2 s (6×6×6 k-mesh, bands at 45 k-points) to 9 s (45 k-points, bands at 3 k-points) on 4 vCPUs, summing to 33 s.", "r²SCAN+rVV10 single point with band energies (90 atoms, 1 k-point, bands at 5 k-points): 2.6 min on 16 vCPUs (AMD EPYC).", "The learned potential PET-MAD, first guess at the structure, which DFT may not use (2 atoms): 12 s on 4 vCPUs (AMD EPYC).", "The learned potential PET-MAD, relaxations of the shaken end members, with the choice of their supercell (90 atoms): 77 s on 4 vCPUs (AMD EPYC).", "HSE06 single point with band energies, 4 runs (2 atoms, bands at 3 k-points): from 11 s (7×7×7 k-mesh) to 17 s (45 k-points) on 16 vCPUs, summing to 51 s.", "icet and the learned potential PET-MAD, search for a special quasirandom structure, and its relaxation to start DFT from (90 atoms): 43 s on 4 vCPUs (AMD EPYC).", "r²SCAN+rVV10+SOC single point with band energies, 2 runs (2 atoms, 45 k-points, bands at 3 k-points): 5 to 7 s each on 4 vCPUs (AMD EPYC).", "r²SCAN+rVV10+SOC single point with band energies (90 atoms, 1 k-point, bands at 1 k-point): 41 min on 16 vCPUs (AMD EPYC).", "HSE06 single point with unfolded bands (90 atoms, 1 k-point, bands at 2 k-points): 18 min on 32 vCPUs (AMD EPYC).", "Together these used 25 vCPU-hours.", "Its runs, timed or not, include those on its pure end members."]}}